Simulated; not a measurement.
{"formula": "Sc4Ru2PdZn", "space_group": "R-3m", "property": "optical response and colour of a metal", "method": {"name": "r²SCAN", "program": "dft", "known_error": "In our tests on 21 metals, its reflectance near 633 nm missed the measured one by 4 percentage points in the median, but by 19 to 28 in copper, TiN and AuAl₂, and in an earlier test by 38 in VN."}, "notes": ["The spectrum is that of independent particles, without local fields or spin–orbit coupling. The free electrons' damping isn't calculated, but taken as 0.1 eV. The transitions between bands are smeared by 0.1 eV, and their lifetimes, which would smooth peaks and dips, are left out.", "A reflectance is a flat surface's at normal incidence, and the colour is that of its mirror reflection in daylight. They and ε are means over polarisations. The film is free-standing and has that mean ε, and the sunlight is AM1.5G. The sphere is far smaller than the wavelength, and a value for a range is a mean over photon energy. The dip is the lowest clear local minimum from 390 to 750 nm, and its place is only rough.", "The lowest plasmon is taken as the first energy at which ε₁ rises through zero with an ε₂ under 2, or under 5 if that zero is sharp. The strongest peak of energy loss can lie far higher. Over 8 eV ε₁ often grazes zero, so the plasmon can be many eV wide, and another zero could have counted. Its energy hasn't been tested against measurement."], "values": {"unscreened_plasma_energy_of_free_electrons_eV": 4.39, "polarisation_of_plasmon_and_onset": "none, as they are those of the mean ε", "lowest_plasmon_eV": 12.91, "interband_onset_eV": null, "reflectance_percent": {"450 nm": 42, "550 nm": 46, "633 nm": 51, "650 nm": 52}, "permittivity_at_633_nm": {"ε1": -2.2, "ε2": 13}, "dip_in_reflectance": {"wavelength_nm": 440, "reflectance_percent": 42}, "interband_ε2": {"0.5 eV": 69, "0.75 eV": 49, "1 eV": 45, "1.25 eV": 36, "1.5 eV": 20, "2 eV": 13, "3 eV": 12, "5 eV": 9.6}, "plasmonic_quality_−ε1/ε2_at_633_nm": 0.17, "colour_CIELAB": {"L*": 74, "a*": 3, "b*": 5, "C*": 6}, "sunlight_absorbed_by_an_opaque_piece_percent": 41, "daylight_through_a_10_nm_film_percent": 34, "width_of_hyperbolic_range_eV": 0.0, "absorption_of_a_small_sphere_in_water_um2_per_um3": {"400 to 700 nm": 18, "700 to 1350 nm": 5.3}, "mean_interband_ε2_from_800_to_2500_nm": 43}, "structure": {"cell": {"a": 4.576, "c": 22.545}, "sites": [["Sc", "6c", 0, 0, 0.1242], ["Sc", "6c", 0, 0, 0.3747], ["Ru", "6c", 0, 0, 0.2491], ["Pd", "3a", 0, 0, 0], ["Zn", "3b", 0, 0, 0.5]], "relaxed_in": "r²SCAN", "starting_structure": "a calculated one from the Alexandria database"}, "ground_state": {"method": "r²SCAN", "program": "dft", "energy_above_hull_meV_per_atom": 40, "magnetic_order": "none"}, "notes_on_the_results": {"notes": ["The mean ε₁ first rises through zero at 2.28 eV, but with an ε₂ of 12 that is too damped to count as a plasmon. The lowest zero that is sharp, or has little loss, is the plasmon at 12.91 eV.", "Up to 8 eV, the mean ε₂ of the transitions between bands has a local peak of 15 at 4.6 eV. It is already over 1 at 0.3 eV, the lowest energy that is looked at, so no onset is given. A clear window, in which it stays under 1 just above the plasmon, is looked for only where the plasmon lies under 5 eV.", "The absorption of a small sphere of it in water has no strong, clear peak between 0.5 and 5 eV, but rises to 54 μm² per μm³ by 5 eV. The sphere's plasmon needs ε₁ near −3.5 and a small ε₂.", "From 2.20 eV to 2.29 eV, ε₁ is negative for one polarisation and positive for another, and that is the widest of several such stretches. But to count as hyperbolic it has to be larger in size than ε₂ in both, and no such range is 0.05 eV wide. Within that stretch it comes nearest at 2.26 eV, where ε is −0.57 + 12i across c and 0.56 + 12i along c."]}, "run_times": {"this_property": ["r²SCAN single point with independent-particle optics (8 atoms, 500 k-points, 130 bands, k·p interpolation between the k-points): 97 s on 4 vCPUs (AMD EPYC)."]}}